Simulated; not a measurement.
{"formula": "Tb2ReC2", "space_group": "Pnma", "property": "orbital make-up of the electronic states", "method": {"name": "r²SCAN, with Löwdin's projections of the states", "program": "our DFT code", "known_error": "In our tests on 61 crystals, our DFT code and VASP agreed within 0.05 eV on a centre and 1 point on a share nine times in ten, but another choice of orbitals often changes a share by 10 to 60% of itself, and typically moves a centre by 0.1 eV, or by 0.3 for an early metal's d and 0.7 for a metal's p."}, "notes": ["Our DFT code projects the states on free atoms' orbitals, made orthogonal by Löwdin's method, and our own script averages over energy, so counts and shares are approximate.", "A shell's centre is the mean energy of the middle 80% of its filled states, over all its element's atoms, and its marks are the means around their 10% and 90% points. Its count includes its share of the bonds, so a formally empty shell has one too.", "Energies are from the Fermi level, and states are counted down to −12 eV, or −17 for Tb 5d and C 2p. A shell may have gaps between its marks, so its centre is a mean and needn't be a level. Weight in a distant band can pull a mark far out, and the centre too.", "Densities of states are of both spins, and are converged to about 5%, except beside narrow peaks and in dips. Those at the Fermi level are averaged over about 0.1 eV, so beside a steep edge they take in its tail.", "The rest of the states lies in shells that aren't named, such as most elements' outer s, or in no orbital, as between the atoms. Most metals' empty p shells aren't projected on, so their neighbours' counts and shares take in part of that weight.", "The d shell of Tb is wide enough to take in part of the neighbours' states, so its weight in the filled states and at the Fermi level can be too high.", "These states are calculated without spin–orbit coupling, which would split Re 5d.", "The remaining notes are on the crystal's structure and ground state.", "Tb is calculated as trivalent, with its 4f electrons held in the core, so their moment and levels are left out. Its PAW file is pslibrary's, regenerated with an added f projector that was set by agreement with VASP.", "The ground state's values with spin–orbit coupling are our DFT code's without it, plus the changes that VASP finds in r²SCAN, since our DFT code can't add it with our PAW files that hold 4f electrons in the core."], "values": {"filled_shells": {"Tb 5d": {"electrons_per_atom": 2.0, "centre_eV": null, "lower_mark_eV": null, "upper_mark_eV": -0.5}, "Re 5d": {"electrons_per_atom": 5.7, "centre_eV": -3.28, "lower_mark_eV": null, "upper_mark_eV": -1.0}, "C 2p": {"electrons_per_atom": 3.2, "centre_eV": -3.41, "lower_mark_eV": -5.3, "upper_mark_eV": -1.6}}, "states_at_the_fermi_level_per_eV_per_atom": 0.37, "mean_states_per_eV_per_atom_in_ranges_from_the_fermi_level": {"−1.5 to 0 eV": 0.39, "−0.3 to 0 eV": 0.33, "0 to 0.3 eV": 0.26, "0 to 1.5 eV": 0.42}, "shares_at_the_fermi_level_percent": {"Tb 5d": 46, "Re 5d": 26, "C 2p": 14, "the rest": 14}, "states_at_the_fermi_level_per_eV_per_atom_of_its_element": {"Tb 5d": 0.43, "Re 5d": 0.48, "C 2p": 0.13}}, "structure": {"cell": {"a": 6.572, "b": 5.142, "c": 9.898}, "sites": [["Tb", "4c", 0.0314, 0.25, 0.2152], ["Tb", "4c", 0.1816, 0.25, 0.5551], ["Re", "4c", 0.2231, 0.25, 0.8638], ["C", "4c", 0.3194, 0.25, 0.0457], ["C", "4c", 0.4564, 0.25, 0.7411]], "relaxed_in": "r²SCAN", "starting_structure": "a calculated one from the Materials Project"}, "ground_state": {"method": "r²SCAN", "program": "our DFT code", "energy_above_hull_meV_per_atom": 0, "magnetic_order_without_4f_moments": "none"}, "notes_on_the_results": {"notes": ["Part of Tb 5d lies far down, among the s bands, which pull its lower mark down to −8.6 eV, and can pull its centre too, which comes out at −2.78 eV, so neither is given as a value.", "Part of Re 5d lies far down, among the s bands, which pull its lower mark down to −7.1 eV, so that isn't given as a value.", "Within 1.5 eV of the Fermi level the density of states, per eV and atom and averaged over about 0.1 eV, is highest (0.61) at +1.40 eV. Within 1.5 eV of the Fermi level it is lowest (0.18) at +0.30 eV."]}, "run_times": {"this_property": ["Our DFT code, r²SCAN single point with density of states (20 atoms, 168 k-points, 910-point k-mesh for the density of states): 70 s on 16 vCPUs (AMD EPYC)."]}}